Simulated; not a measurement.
{"molecule": "GeMe(CF3)", "what": "The cross section and rate for the ionisation of methyl(trifluoromethyl)germanium by electrons, with its polarisability, in the gas", "formula": "C2H3F3Ge", "ligands": {"Me": "methyl", "CF3": "trifluoromethyl"}, "about": "Each species is calculated as one molecule in vacuum, in its lowest form found. Molecules are chosen to fill series, and some have never been made.", "series": ["The ions of MMe(CF3), in the gas", "The ions of GeMeX, in the gas", "The ions of GeMeₙ(CF3), in the gas"], "method": {"structure": "The lowest form found of the neutral, a singlet, from starts that the learned potential OrbMol-v2 proposed. It was relaxed in ωB97X-D3(BJ), in PySCF.", "cross_section": "The binary-encounter-Bethe (BEB) model of Kim and Rudd (Phys. Rev. A 50, 3954), a formula with no fitted constant, on the binding and kinetic energies of Hartree–Fock orbitals from PySCF 2.15.1. Those are in def2-TZVP. The level with the largest share (95%) of the orbital that ωB97X-D3(BJ)'s ion lacks is moved to ωB97M-V's vertical ionisation energy, as is any that lies above that, and the others keep Hartree–Fock's energies, which are often too deep. The rates depend strongly on those levels, so they're rougher than the peak. It's the total over all the ions that a collision gives, but leaves out excitation followed by autoionisation. Orbitals of like energies are listed together. Atoms beyond Ne have that basis uncontracted, and SBKJC core potentials, after Huo and Kim (Chem. Phys. Lett. 319, 576). Ionisation from those cores is left out.", "on_G₀W₀'s_levels": "The same sum, on ωB97X-D3(BJ)'s orbitals in that basis, with their binding energies from PySCF's G₀W₀ (density-fitted, by analytic continuation), and with no level moved. Each estimates a band of the photoelectron spectrum, without spin–orbit coupling, though beyond about 20 eV a real band often breaks up into satellites. Levels that DFT puts deeper than 40 eV only keep DFT's energies, and are marked so. A level's make-up is Löwdin's, in the free atoms' orbitals.", "dipole_and_polarisability": "ωB97M-V without its VV10 term, in PySCF, with all electrons in x2c-TZVPPall and diffuse functions. The polarisability is the electronic part alone, from the dipole in small static fields."}, "checks_against_measurements": ["On 13 measured peak cross sections of main-group molecules (etchants, CO2 and halides of Si, Ga, Ge and Sn), BEB on Hartree–Fock's levels is off by a mean of 1.54 Å² (20.6%), and it misses the limits that were set beforehand (20% in values, 50% in their differences, and 85% of those with the right sign). Its mean signed error is -9.8%, and its largest is 3.71 Å². Its differences between related molecules are 38% off, and 10 of the 11 that are clearly not zero have the right sign. On those 13, BEB on G₀W₀'s levels is off by 22.7%, and misses the limits too. On 7 more (alcohols, oxides of nitrogen and C2H2), which are too few to judge, the two are off by 12.5% and 20.6%, or 16.1% and 19.5% with a rough value for SiMe4.", "The rates, and the cross sections away from the peak, aren't checked.", "On 240 measured photoelectron bands up to 20 eV, of 50 small closed-shell molecules with no metal (matched in order), G₀W₀ is off by a mean of 0.24 eV (1.6%) and at most 1.0 eV, which passes the limit of 3% that was set beforehand. On 58 measured first bands of closed shells, many with heavy atoms, G₀W₀ is off by a mean of 0.15 eV (1.3%) and at most 0.5 eV, which passes the limit of 3% that was set beforehand. Radicals' aren't checked.", "On 16 measured polarisabilities (of hydrides, halides, three metallocenes and OsO4), ωB97M-V is off by a mean of 0.31 Å³ (3.6%), which passes the limit of 6% that was set beforehand, as do its trends. It had no case like this one, so this counts as unchecked."], "vertical_ionisation_energy_eV": {"ωB97M-V": 9.37, "PBE0-D3(BJ)": 9.25, "r²SCAN-D4": 9.16, "B2GP-PLYP-D3(BJ)": 9.39, "CCSD(T)": 9.53}, "Hartree–Fock_orbitals_[binding_eV,kinetic_eV,electrons]": [[9.6, 21.9, 2, "moved to the ionisation energy"], [12.1, 43.5, 2], [15.5, 27.0, 4], [17.2, 93.8, 2], [17.3, 37.1, 2], [17.6, 89.7, 4], [18.8, 84.4, 4], [21.6, 75.3, 4], [21.8, 56.9, 2], [25.6, 66.8, 2], [26.3, 40.9, 2], [43.8, 105.5, 4], [46.3, 91.9, 2], [305.5, 435.9, 2], [312.0, 436.5, 2], [716.2, 1013.4, 6]], "BEB_cross_section_Å²": {"10 eV": 0.12, "12 eV": 0.511, "15 eV": 1.22, "20 eV": 2.81, "30 eV": 5.94, "50 eV": 8.95, "70 eV": 9.92, "100 eV": 10.1, "200 eV": 8.54, "500 eV": 5.32, "1000 eV": 3.32}, "its_peak": {"eV": 89, "Å²": 10.1}, "BEB_rate_coefficient_for_Maxwellian_electrons_m³_per_s": {"kT = 2 eV": {"value": 2.5e-16, "with_the_methods'_highest_and_lowest_ionisation_energies": [2.3e-16, 2.8e-16]}, "kT = 3 eV": {"value": 1.8e-15, "with_the_methods'_highest_and_lowest_ionisation_energies": [1.7e-15, 2e-15]}, "kT = 5 eV": {"value": 1.1e-14, "with_the_methods'_highest_and_lowest_ionisation_energies": [1.1e-14, 1.2e-14]}, "kT = 10 eV": {"value": 6e-14, "with_the_methods'_highest_and_lowest_ionisation_energies": [5.9e-14, 6.2e-14]}}, "on_G₀W₀'s_levels": {"G₀W₀_levels_[binding_eV,kinetic_eV,electrons,make-up]": [[9.5, 27.0, 2, "46% Ge 4p, 21% Ge 4s"], [11.3, 46.8, 2, "41% C 2p, 23% F 2p"], [14.6, 82.4, 2, "80% F 2p"], [14.7, 48.4, 2, "39% C 2p, 32% F 2p"], [14.7, 52.9, 2, "39% F 2p, 36% C 2p"], [15.4, 75.8, 4, "76% F 2p"], [16.1, 50.1, 2, "49% F 2p, 29% Ge 4s"], [16.3, 79.0, 4, "90% F 2p"], [19.3, 47.1, 2, "42% F 2p, 34% C 2p"], [19.5, 76.8, 4, "76% F 2p"], [22.8, 75.7, 2, "49% F 2p, 24% C 2s"], [23.0, 35.1, 2, "45% C 2s, 29% H 1s"], [37.5, 106.0, 4, "83% F 2s"], [39.8, 90.3, 2, "70% F 2s"], [279.5, 435.5, 2, "99% C 1s", "DFT's"], [285.4, 435.9, 2, "100% C 1s", "DFT's"], [674.4, 1012.8, 6, "100% F 1s", "DFT's"]], "BEB_cross_section_Å²": {"10 eV": 0.0797, "12 eV": 0.477, "15 eV": 1.2, "20 eV": 3.21, "30 eV": 6.75, "50 eV": 10.1, "70 eV": 11.1, "100 eV": 11.3, "200 eV": 9.6, "500 eV": 5.98, "1000 eV": 3.71}, "its_peak": {"eV": 89, "Å²": 11.4}, "BEB_rate_coefficient_for_Maxwellian_electrons_m³_per_s": {"kT = 2 eV": 2.4e-16, "kT = 3 eV": 1.9e-15, "kT = 5 eV": 1.2e-14, "kT = 10 eV": 6.8e-14}, "agreement": "Its first level, at 9.51 eV, is 1% above ωB97M-V's vertical ionisation energy. Its peak is 12% above that on Hartree–Fock's levels, and its rate at kT = 3 eV is 3% above theirs."}, "in_ωB97M-V": {"dipole_moment_D": 2.75, "mean_polarisability_Å³": 9.17}, "atoms_in_ωB97X-D3(BJ)_Å": "Ge 0.000 0.000 0.000; C 1.799 -0.771 0.241; H 1.994 -1.484 -0.567; H 1.903 -1.277 1.201; H 2.555 0.016 0.158; F -0.525 1.444 -2.446; C 0.508 0.837 -1.820; F 1.005 -0.069 -2.702; F 1.466 1.790 -1.659", "run_times": ["ωB97X-D3(BJ) relaxations of a neutral species, with its vibrations, and its single points in four functionals and with spin–orbit coupling, and its ions at that structure, its Hartree–Fock orbitals and its dipole in small fields, in PySCF (9 atoms): 623 s on 4 vCPUs (AMD EPYC).", "ωB97X-D3(BJ) single points of a neutral and its cation, with the neutral's Hartree–Fock orbitals and G0W0 levels, in PySCF (9 atoms): 82 s on 4 vCPUs (Intel Xeon)."]}